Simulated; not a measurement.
{"film": "amorphous SnO₂", "defect": "an oxygen vacancy", "series": "Oxygen vacancies in amorphous SnO₂, from site to site", "method": "Plane-wave PAW DFT in our DFT code, at the one k-point (¼, ¼, ¼) and at the film's own fixed lattice. r²SCAN found the structures, with the middle of a smooth cutoff at 330 eV in the searches and then at 540 eV. HSE06, DD-PBE0 and HISS are single points at those structures, at 510 eV. DD-PBE0 has 1/ε∞ = 0.259 of exact exchange, by the film's calculated ε∞, and HISS is a double range-separated hybrid. An even number of electrons was relaxed without spin, and then tested for a lower magnetic state in r²SCAN, but in the hybrids only at saddles with a narrow gap. \"HSE06, relaxed\" is no single point, but has each structure converged again in HSE06. At each charge DFT relaxed starting structures about the site, and for a full shell that stayed there a learned potential proposed more. The lowest form at the site was taken, which needn't be the lowest in the cell. Where hops were searched, it then settled, step by step, into any lower minimum that it reaches with its electrons kept, either over less than 0.2 eV or, if that minimum is no hop away, by a way no higher than its lowest hop. Values are for the settled form unless they say otherwise. A vacancy lies at that O site of the perfect film which is left over when all O are matched to those by the least movement, so it can move while trapped electrons stay on some of the same metals. An ionised one often settles at another site, and its main level then includes that move. Annealing, which wasn't done, would let an ionised one find lower sites and the glass close up further about it, and so raise its levels. Where no other start held two electrons, some moved metals or an O by 1 to 3 Å to make room for them, and how fast such a form arises is unknown. A formation energy has the Fermi level at the conduction edge, counts O from ½O₂ and H from ½H₂ at rest, and has Kumagai and Oba's correction for a charge's images. A level (q/q′) is the Fermi level at which those charges tie. Levels are counted from the same method's conduction edge in the perfect cell, with its atoms at rest, so a negative one is in the gap and a positive one in the band. That edge is at Γ, from a 2×2×2 mesh. Electrons that spread over more than a quarter of the atoms are the band's, and give no value. Atoms' shares and charges, lengths and harmonic wavenumbers are r²SCAN's. A free energy adds the ideal gas and three modes for each atom that comes or goes, and no other change in the film's vibrations or edges. To see whether the glass itself had relaxed, each full shell's form was undone, with any missing O put back in the best of up to 25 holes. A form one hop away wasn't, and may include such a gain. It's the end of one of the lowest few hops, and others may end lower. A metal counts as bonded to O and to H within 2.6 and 2.35 Å for Sn. A bond to O is broken or made if it passes that by 0.15 Å on both sides. Coordinates are in Å from the O, the vacant site, the H or the middle of two H.", "film's_making": "The film is modelled by 6 cubic and periodic cells of 156 atoms, with no surface and no hydrogen of their own. They're fully oxidised (Sn at +4), so no cation dopes them, and they have no carriers. A learned potential cooled each from a melt, at 30 K/ps from 1,900 to 700 K, at no pressure. r²SCAN relaxed the cells to zero pressure, though a cube keeps a shear stress, mostly of 1 to 2 GPa, and aged them: it put a vacancy (neutral, and +2) or a proton at each O, or a hydride beside each metal atom, relaxed, undid that and relaxed again, and kept forms that were over 0.04 eV lower with no O–O or metal–metal bond. A wider search can still find lower ones. A sputtered or ALD film isn't made so, and its structure may differ.", "known_errors": "A random sample of defects was repeated, across some tens of amorphous oxides of In or Sn with various other cations. At the same structures, 34 r²SCAN levels differed in VASP by 0.03 eV, and 70 formation energies by 0.05 (root mean squares; 2 and 4% of the gap). From each method's conduction edge, 136 levels lay on average 0.53 eV higher in r²SCAN than in the RPA with G₀W₀'s edge, and 0.38 higher in HSE06 (20 and 14% of G₀W₀'s gap). DD-PBE0's and HISS's differed from the RPA's by 2 and 4% of it (root mean squares), though their gaps are 19 and 23% wider. None of those was a one-electron level, or that of a hydroxyl's own search. The following tests are of the same methods in amorphous In–Ga–Zn oxides, and not in this film. At 34 sites r²SCAN's search was repeated with twice the effort and another seed. Of their 60 forms, 49 kept their energy within 0.05 eV. Seven came out lower, by up to 0.4 eV (about 30% of r²SCAN's gap), and four higher, by up to 0.75. Forms in five compositions were relaxed again in cells eight times as large, in r²SCAN at the lower cutoff and with no new search. Some bare vacancies then gave their electrons to the band, and fell by 0.4 to 1.5 eV (30% of r²SCAN's gap or more), so the small cell can hold forms that a film wouldn't. They were all three neutral ones whose filled level lay within 0.3 eV of the conduction edge, three of 13 from there to 0.7, and seven of nine at +1 within 0.6, but none of 13 deeper forms. With electrons kept at the defect, 39 levels moved by 0.05 eV (root mean square; 4% of that gap), and 81 formation energies by 0.06, but 20 others, in which more than five atoms move over 0.5 Å, by 0.18 (15%). Where the ionised vacancy barely stays at its site, how far it settles depends on the search. ", "lab_check": "Nothing that this method gives for defects in this film has been checked against measurements. Against six measured amorphous oxides with Sn or Mg, HSE06's gaps were on average 31% too narrow, and HISS's and DD-PBE0's 12 and 15% off (root mean squares). What follows is of the same method in oxides of In, Ga and Zn alone. We found no measured thermodynamic level or formation energy of this defect in an amorphous film, so those and their trends with composition are unchecked. In crystalline ZnO, each method makes the vacancy deep, with no stable +1 charge, as is observed. Its filled level's depth there was 32% (1.0 eV) less than its absorption peak's energy in HSE06, which misses our bar of 0.8 eV, and 9 to 11% less in DD-PBE0 and HISS. With no bar set, 53 neutral vacancies' filled levels in amorphous InGaZnO₄ were compared with the mean optical depths of states in two sorts of transistor, which were put down to vacancies only by comparison with DFT. On average HSE06's were 17 and 31% too shallow, DD-PBE0's 36 and 13% too deep, and HISS's within 15%. HSE06's gap of amorphous InGaZnO₄ is 21% under measured ones, and DD-PBE0's and HISS's are 8 to 9% over.", "cell": {"atoms": "Sn52 O104", "side_Å": 12.62, "film's_density_g/cm³": 6.41}, "site": "cell 4, site 154 (Sn3), an O that was chosen at random, apart from its cell's others, but its defect then led to a lower form of the cell, in which it needn't be a typical one", "that_O_in_the_perfect_film": {"its_metals_(and_how_many_O_each_has)": "Sn at 2.04 Å (5 O), Sn at 2.08 Å (6 O), Sn at 2.15 Å (6 O)", "Bader_charge_e": -1.31, "electron's_potential_energy_over_the_mean_at_O_eV": 0.32, "atoms_within_3.5_Å_xyz": "O 0.00 0.00 0.00; Sn 1.10 -0.46 -1.66; Sn -0.27 0.54 1.99; Sn -1.56 -1.46 -0.19; O -2.09 -0.35 1.40; O -0.02 -2.21 -1.55; O 1.62 1.52 -1.61; O -0.27 -2.57 0.95; O 0.92 -0.96 2.65; O -0.17 0.37 -2.96; O -2.52 -0.44 -1.63; O -0.62 2.54 1.57; O -1.61 2.40 -1.09; Sn -0.08 2.35 -2.31; O 2.96 -0.84 -1.39; O 2.18 2.23 1.34"}, "cell's_gap_eV": {"r²SCAN": 1.39, "HSE06": 2.39, "DD-PBE0": 3.18, "HISS": 3.36, "HSE06, relaxed": 2.51}, "calculated_static_permittivity_in_the_correction": 13.4, "charges": [{"charge": "+2", "starting_structures": "30, of which 1 went to another place or bonding", "film's_change": {"furthest_move": "Sn by 1.11 Å", "move_over_0.5_Å": "3 Sn and 3 O", "bonds_broken": "5 Sn–O", "bonds_made": "8 Sn–O"}, "atoms_within_3.5_Å_xyz": "O -1.68 -0.34 1.13; Sn -0.19 0.55 2.13; Sn -1.57 -1.63 -0.43; O 1.48 1.26 -1.49; O -0.04 -2.56 0.58; O -0.17 -2.02 -2.00; O 1.02 -1.00 2.47; O -0.51 2.48 1.48; O 2.29 -1.51 -1.32; O -1.64 2.37 -1.14; O -2.62 -0.41 -1.65; Sn 1.43 -0.49 -2.76; O -0.25 0.44 -3.17; Sn -0.07 2.33 -2.28; O 2.29 2.12 1.27", "formation_energy_eV": {"r²SCAN": 1.38, "HSE06": 1.87, "DD-PBE0": 2.6, "HISS": 3.4, "HSE06, relaxed": 1.99}, "of_which_the_images'_correction_in_r²SCAN_eV": 0.34, "a_lower_form_one_hop_away": {"hop": "the vacancy moves", "barrier_in_r²SCAN_eV": 1.55, "formation_energy_eV": {"r²SCAN": 0.61, "HSE06": 0.99, "DD-PBE0": 1.72, "HISS": 2.38, "HSE06, relaxed": 1.14}}}, {"charge": "+1", "starting_structures": "5, of which 2 trapped their charge elsewhere in the film and 2 gave electrons to the conduction band", "trapped_electrons": "weren't traced to particular atoms", "film's_change": {"furthest_move": "O by 1.66 Å", "move_over_0.5_Å": "18 O and 8 Sn", "bonds_broken": "12 Sn–O", "bonds_made": "14 Sn–O"}, "trapped_electrons'_Kohn–Sham_level_eV": {"HISS": -2.96, "HSE06, relaxed": -2.06}, "formation_energy_eV": {"r²SCAN": 3.95, "HSE06": 4.15, "DD-PBE0": 4.55, "HISS": 5.26, "HSE06, relaxed": 4.16}, "of_which_the_images'_correction_in_r²SCAN_eV": 0.12}, {"charge": "0", "starting_structures": "33, of which 11 trapped their charge elsewhere in the film and 7 gave electrons to the conduction band", "trapped_electrons": {"in_a_bond_or_lone_pair_whose_level_is_mixed_with_r²SCAN's_highest_valence_state,_or_lies_under_it": "Sn with 3 O (and gains 0.70 e), Sn with 4 O (and gains 0.61 e)", "closest_of_those_metals": "Sn–Sn at 2.87 Å, against 3.23 in the perfect film"}, "film's_change": {"furthest_move": "O by 2.16 Å", "move_over_0.5_Å": "8 O and 5 Sn", "bonds_broken": "9 Sn–O", "bonds_made": "11 Sn–O"}, "atoms_within_3.5_Å_xyz": "Sn -1.87 -1.32 0.35; Sn -0.73 0.50 2.26; O -0.13 -2.39 0.44; O 1.50 1.30 -1.58; O -2.36 -0.54 -1.36; O 0.71 -0.93 2.68; O -0.70 2.45 1.50; O 2.21 -1.47 -1.32; O -1.68 2.42 -1.16; O -0.22 0.36 -3.15; Sn -0.12 2.28 -2.31; Sn 1.56 -0.50 -2.90; O 2.16 2.23 1.31", "formation_energy_eV": {"r²SCAN": 2.34, "HSE06": 2.43, "DD-PBE0": 2.47, "HISS": 3.13, "HSE06, relaxed": 2.37}}], "level_(+2/0)_from_the_conduction_edge_eV": {"r²SCAN": 0.48, "HSE06": 0.28, "DD-PBE0": -0.07, "HISS": -0.13, "HSE06, relaxed": 0.19}, "that_level_with_the_lower_forms_one_hop_away_eV": {"r²SCAN": 0.86, "HSE06": 0.72, "DD-PBE0": 0.37, "HISS": 0.37, "HSE06, relaxed": 0.62}, "stable_charge_at_the_conduction_edge,_before_any_hop": {"r²SCAN": "+2", "HSE06": "+2", "DD-PBE0": "0", "HISS": "0", "HSE06, relaxed": "+2"}, "those_methods_agree_on_it": false, "notes": ["Adding this defect and undoing it lowered the cell by 0.86 eV in r²SCAN, so the search began again from the lower cell, in which the chosen O may have moved, and all values are counted from that.", "At charge +1, the program warns of unconfirmed_state in r²SCAN, HSE06, DD-PBE0 and HISS.", "At charge +1, the form given is a separate and much higher structure, and not the lowest charge's form with one electron fewer, so no level is taken from it.", "At charge 0, a start whose charge was trapped further off, and so doesn't count as this defect's, lay 0.5 eV lower in the search.", "At charge 0, the film doesn't go back once the defect is undone, but in r²SCAN stays 0.21 eV over where it began.", "In DD-PBE0 and HISS, the other charge is the stable one after that hop."], "note_on_the_runs": "A run of rough relaxations has up to four, with the time of all and the steps of the longest.", "run_times": ["rough r²SCAN relaxations of a search, in our DFT code, 123 runs (155 to 156 atoms): 49 to 2,173 s each on 4 vCPUs (AMD EPYC, AMD EPYC 9755, Intel Xeon).", "relaxations with a learned potential, and not DFT, 8 runs (155 atoms): 3 to 7 s each on one shared H100.", "r²SCAN relaxation and single point, in our DFT code, 9 runs (155 to 156 atoms): 191 to 721 s each on 8 vCPUs (AMD EPYC, AMD EPYC 9755, Intel Xeon, Intel Xeon 6975P-C).", "single points in HSE06, DD-PBE0, HISS, with the search for lower states, in our DFT code, 4 runs (155 to 156 atoms): 35 to 162 s each on one H100.", "HSE06 relaxation and single point, in our DFT code, 4 runs (155 to 156 atoms): 19 to 52 s each on one H100.", "the molecule O₂ in each method, in our DFT code (2 atoms): 82 s on one H200.", "r²SCAN force constants by finite differences, in our DFT code (156 atoms): 511 s on 8 vCPUs (Intel Xeon).", "single points in r²SCAN, HSE06, DD-PBE0, HISS, with the search for lower states, in our DFT code (156 atoms): 107 s on one H100.", "single points in HSE06, with the search for lower states, in our DFT code (156 atoms): 38 s on one H100."]}